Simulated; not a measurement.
{"material": "amorphous SiO₂/largely crystalline HfO₂ with an oxide layer of 75% Dy and 25% Cs", "family": "dipole layers between amorphous silica and largely crystalline hafnia", "design": {"dopant": "Dy", "codopant": "Cs", "share": 25}, "added_cations_1e14_per_cm2": {"Cs": 1.81, "Dy": 5.44}, "method": "Learned potentials made this structure. NEP89 quenched the two films, and PET-MAD relaxed them, and then, with every mass set to 25 u, melted the middle of the stack at 5000 K, held it at 3200 K for 4.5 ps, cooled it to 1400 K in 9 ps and then to 100 K, and relaxed it. r²SCAN in our DFT code at 500 eV (PAW, Γ point, dipole correction) then relaxed it for up to 12 steps, towards 0.12 eV/Å. Atoms tagged 0 stayed where the potentials put them, and those tagged 2 moved as one body. The undoped stacks' and crystalline oxides' values were calculated beforehand in our DFT code, with the same PAW files. A threshold shift is the vacuum step of a blank, which is the same stack with a layer of HfO₂, less this stack's. The learned potential is poor for open 4f shells, so it melted Y in place of Dy, and only the DFT relaxation tells the two apart. There Dy is trivalent, with its 4f electrons held in the core, so their levels are left out of the gap.", "check_against_measurements": "This method missed its check: for six elements, differences between mean shifts were 0.32 V off, where 0.25 was allowed and predicting no change gives 0.44. That supports a large change's direction, and not its size. The other quantities are unchecked. No measured shift was compared for Cs. Measured with Dy alone, in other stacks: about −0.25 V from a 1 nm cap, of which an unknown share reached the interface (Van Elshocht et al., Journal of Vacuum Science and Technology B 27, 209, 2009).", "limits": "There is no silicon channel, gate metal or fixed charge, and the layer was put at the interface by hand. The potentials have no explicit long-range electrostatics. PET-MAD's energies favour large dipoles more than r²SCAN's do, so it probably exaggerates differences between layers. The slab's free faces can set its gap. The melt's height is fixed by an assumed volume for each oxide, which the added thickness mostly repeats.", "note": "This is one small glass. Its step scatters from glass to glass by 0.6 to 1.2 V, depending on the layer, so only the mean of many is a prediction. A state's shares are as our DFT code divides it among the atoms, and another division would give other shares.", "caution": "Some of these results are doubtful; see the notes after them.", "zero_of_the_shifts": "The blank only adds HfO₂ to HfO₂, which should shift nothing, yet its vacuum step lies 0.26 ± 0.05 V from that of the stack with no layer, for an unknown cause. So the zero of these shifts is unsure by about that much, and those from the blank were mostly more negative than the measured ones.", "threshold_shift_of_all_cells_V": {"mean": -0.76, "standard_error": 0.079, "cells": 125, "mean_from_the_stack_with_no_layer": -0.489}, "r2SCAN": {"vacuum_step_hafnia_less_silica_eV": -2.221, "slab_gap_eV": 3.295, "highest_filled_state_shares": {"O": 0.95, "Si": 0.02, "Hf": 0.0, "Dy": 0.02, "Cs": 0.0}, "lowest_empty_state_shares": {"O": 0.42, "Si": 0.0, "Hf": 0.58, "Dy": 0.0, "Cs": 0.0}, "threshold_shift_V": 0.701, "largest_force_left_eV_per_angstrom": 0.095, "dopants": {"Cs": {"effective_coordination_number": 8.16, "oxygen_bond_angstrom": 3.192, "share_of_its_oxygens_on_Si": 0.59, "share_of_its_oxygens_on_Hf": 0.47}, "Dy": {"effective_coordination_number": 5.12, "oxygen_bond_angstrom": 2.253, "share_of_its_oxygens_on_Si": 0.41, "share_of_its_oxygens_on_Hf": 0.67}}, "Si_O_Si_bridges": 43, "oxygens_on_one_Si": 10, "O_O_bonds": 0}, "structure_from_the_learned_potentials": {"cell_angstrom": [10.5, 10.5, 30.0], "elements": "O Si O Si O O O Si O O Si Si O O Si Si O Si O Si O O O O O O Si O O Si Si O Si O O O O O O O O O Si O Si Si Si Si O O O O O O O O Si Si O O O O Si Si O O Si O O O O Si O O Hf O Hf O O O O O O O Hf Hf O Hf O O O O O O O O O O O Hf O Hf O O O Hf Hf O Hf O Hf O O O O Hf O O O O O Hf Hf Hf O Hf O Hf O O O O O Hf Hf O Hf Hf Hf O Hf O Hf O Dy O O Dy O O Cs Dy O O O Dy Dy O O Dy O Cs", "tags": "100110101110011100010110001110011100100000011001011110001000101100111110121121111111111222122111222222212111222122212121222111112221211222211122111111111111111111", "positions_angstrom": [[8.536, 0.048, 13.295], [8.084, 5.656, 6.879], [2.458, 1.23, 8.076], [1.829, 1.759, 11.88], [4.08, 6.229, 10.242], [4.621, 7.228, 5.784], [3.006, 3.091, 9.946], [8.967, 0.831, 7.464], [3.777, 8.012, 12.175], [6.103, 8.367, 11.018], [4.319, 2.6, 10.849], [7.81, 8.662, 7.081], [7.625, 8.585, 8.714], [8.331, 6.125, 11.129], [3.18, 6.614, 11.567], [6.711, 9.331, 9.887], [8.011, 5.58, 8.508], [2.859, 3.557, 6.046], [8.404, 7.239, 6.552], [8.275, 5.484, 12.645], [5.014, 1.647, 7.522], [8.787, 6.688, 13.636], [9.169, 1.897, 11.524], [6.356, 9.006, 6.449], [0.539, 3.223, 8.244], [4.599, 8.04, 8.248], [5.797, 3.538, 13.455], [9.478, 4.115, 10.081], [4.652, 3.918, 14.617], [5.016, 5.669, 6.198], [3.93, 6.607, 8.674], [7.492, 0.013, 10.719], [1.233, 7.382, 9.496], [5.018, 3.514, 12.004], [9.648, 1.973, 6.515], [4.716, 5.544, 7.776], [1.007, 3.186, 11.533], [10.43, 6.488, 9.232], [6.643, 5.344, 6.114], [5.637, 10.237, 9.038], [2.336, 6.854, 8.432], [2.965, 3.714, 7.658], [6.07, 1.26, 8.669], [6.496, 2.2, 14.021], [5.358, 8.334, 12.506], [10.417, 3.417, 6.725], [4.815, 8.59, 6.718], [8.624, 7.194, 15.158], [9.85, 0.458, 8.758], [1.298, 0.801, 10.65], [9.94, 7.768, 15.9], [3.46, 1.547, 11.76], [1.708, 7.102, 11.013], [3.967, 4.629, 5.452], [7.546, 1.38, 8.022], [0.984, 8.976, 9.324], [8.711, 0.333, 11.741], [3.644, 0.997, 6.934], [3.87, 9.921, 6.503], [9.304, 4.615, 6.495], [6.972, 4.708, 13.244], [1.226, 3.705, 5.743], [9.08, 5.652, 9.732], [9.895, 3.34, 11.426], [8.76, 9.914, 6.676], [3.258, 1.998, 5.687], [0.269, 10.282, 9.912], [5.849, 7.106, 13.416], [5.606, 2.182, 9.939], [9.435, 4.31, 12.663], [5.5, 9.691, 13.356], [2.073, 2.758, 8.61], [7.205, 6.956, 18.389], [3.164, 9.123, 22.727], [6.744, 10.079, 20.804], [10.218, 7.262, 18.578], [1.412, 8.009, 23.012], [10.463, 2.328, 18.708], [1.337, 5.022, 20.191], [3.22, 3.215, 18.964], [10.218, 4.807, 17.49], [4.907, 5.5, 16.946], [4.991, 0.326, 20.269], [1.293, 5.545, 15.091], [3.159, 1.396, 20.314], [1.368, 3.638, 18.119], [2.307, 3.167, 16.417], [10.163, 0.096, 24.115], [8.411, 4.193, 24.541], [4.91, 4.193, 24.548], [4.68, 5.806, 19.832], [8.414, 1.387, 24.49], [1.415, 9.447, 24.539], [8.186, 0.465, 16.699], [2.301, 5.516, 17.917], [1.172, 7.81, 20.888], [10.162, 9.123, 22.726], [8.411, 9.445, 24.541], [4.912, 6.636, 24.491], [3.164, 5.343, 24.117], [10.159, 1.346, 22.53], [3.164, 0.092, 24.118], [1.409, 6.637, 24.484], [8.134, 1.119, 20.207], [1.408, 1.389, 24.487], [10.328, 1.094, 20.224], [10.412, 6.354, 20.398], [8.156, 8.2, 20.873], [6.663, 0.094, 24.117], [3.165, 3.873, 22.726], [8.411, 2.758, 23.015], [1.578, 2.618, 20.945], [6.658, 3.874, 22.728], [3.164, 1.346, 22.535], [4.913, 9.444, 24.544], [0.868, 6.472, 16.717], [6.657, 6.597, 22.535], [10.018, 10.071, 18.939], [6.66, 9.125, 22.725], [3.675, 8.453, 19.223], [10.162, 6.595, 22.531], [8.411, 8.009, 23.015], [6.661, 5.342, 24.119], [3.329, 4.526, 20.575], [1.549, 0.128, 20.602], [8.293, 5.195, 17.982], [5.536, 8.264, 20.884], [4.707, 9.911, 18.289], [1.415, 4.195, 24.541], [3.164, 6.596, 22.533], [4.916, 1.387, 24.493], [4.893, 8.351, 16.906], [8.414, 6.634, 24.485], [7.403, 1.434, 18.163], [6.696, 6.772, 20.337], [10.163, 3.871, 22.726], [4.912, 8.006, 23.016], [1.414, 2.757, 23.014], [10.163, 5.343, 24.114], [8.482, 5.438, 20.054], [3.818, 6.873, 18.006], [6.83, 9.837, 18.769], [4.911, 2.756, 23.018], [6.661, 1.348, 22.533], [8.624, 8.817, 17.78], [2.983, 5.461, 12.627], [4.561, 2.951, 20.986], [5.829, 6.862, 15.497], [7.985, 5.919, 16.006], [7.543, 8.384, 15.476], [1.323, 9.066, 13.642], [6.904, 0.134, 14.609], [7.388, 3.447, 17.848], [3.014, 0.433, 18.47], [9.871, 9.819, 11.186], [1.513, 9.038, 19.09], [4.469, 3.342, 16.871], [5.522, 1.32, 17.445], [1.569, 1.754, 13.465], [2.405, 4.025, 14.066], [2.169, 7.912, 17.128], [9.645, 2.597, 15.108]]}, "structure_after_r2SCAN": {"cell_angstrom": [10.5, 10.5, 30.0], "elements": "O Si O Si O O O Si O O Si Si O O Si Si O Si O Si O O O O O O Si O O Si Si O Si O O O O O O O O O Si O Si Si Si Si O O O O O O O O Si Si O O O O Si Si O O Si O O O O Si O O Hf O Hf O O O O O O O Hf Hf O Hf O O O O O O O O O O O Hf O Hf O O O Hf Hf O Hf O Hf O O O O Hf O O O O O Hf Hf Hf O Hf O Hf O O O O O Hf Hf O Hf Hf Hf O Hf O Hf O Dy O O Dy O O Cs Dy O O O Dy Dy O O Dy O Cs", "tags": "100110101110011100010110001110011100100000011001011110001000101100111110121121111111111222122111222222212111222122212121222111112221211222211122111111111111111111", "positions_angstrom": [[8.484, 0.08, 13.263], [8.084, 5.656, 6.879], [2.458, 1.23, 8.076], [1.827, 1.676, 11.88], [4.073, 6.207, 10.233], [4.621, 7.228, 5.784], [2.952, 3.122, 9.956], [8.967, 0.831, 7.464], [3.721, 8.115, 12.011], [6.117, 8.368, 10.966], [4.291, 2.628, 10.801], [7.81, 8.662, 7.081], [7.625, 8.585, 8.714], [8.262, 6.078, 11.039], [3.171, 6.652, 11.531], [6.727, 9.347, 9.866], [8.011, 5.58, 8.508], [2.859, 3.557, 6.046], [8.404, 7.239, 6.552], [8.207, 5.491, 12.556], [5.014, 1.647, 7.522], [8.709, 6.779, 13.424], [9.2, 1.912, 11.503], [6.356, 9.006, 6.449], [0.539, 3.223, 8.244], [4.599, 8.04, 8.248], [5.734, 3.578, 13.332], [9.583, 4.127, 10.085], [4.546, 3.892, 14.444], [5.016, 5.669, 6.198], [3.93, 6.607, 8.674], [7.526, 0.028, 10.68], [1.229, 7.381, 9.485], [4.984, 3.614, 11.881], [9.648, 1.973, 6.515], [4.716, 5.544, 7.776], [1.031, 3.19, 11.724], [10.43, 6.488, 9.232], [6.643, 5.344, 6.114], [5.637, 10.237, 9.038], [2.336, 6.854, 8.432], [2.965, 3.714, 7.658], [6.07, 1.26, 8.669], [6.442, 2.242, 13.874], [5.293, 8.381, 12.393], [10.417, 3.417, 6.725], [4.815, 8.59, 6.718], [8.56, 7.259, 14.939], [9.85, 0.458, 8.758], [1.306, 0.874, 10.548], [9.873, 7.831, 15.671], [3.467, 1.59, 11.762], [1.674, 7.064, 10.998], [3.967, 4.629, 5.452], [7.546, 1.38, 8.022], [0.984, 8.976, 9.324], [8.724, 0.349, 11.72], [3.644, 0.997, 6.934], [3.87, 9.921, 6.503], [9.304, 4.615, 6.495], [6.891, 4.774, 13.199], [1.226, 3.705, 5.743], [9.098, 5.636, 9.703], [9.917, 3.357, 11.451], [8.76, 9.914, 6.676], [3.258, 1.998, 5.687], [0.279, 10.291, 9.894], [5.716, 7.12, 13.276], [5.584, 2.178, 9.927], [9.363, 4.319, 12.648], [5.421, 9.74, 13.223], [2.073, 2.758, 8.61], [7.052, 6.871, 18.058], [3.025, 9.026, 22.362], [6.595, 10.007, 20.465], [10.116, 7.223, 18.273], [1.272, 7.912, 22.648], [10.372, 2.22, 18.348], [1.206, 4.938, 19.906], [3.09, 3.144, 18.637], [10.08, 4.743, 17.285], [4.799, 5.408, 16.72], [4.855, 0.267, 19.909], [1.038, 5.432, 14.843], [3.024, 1.314, 19.943], [1.254, 3.563, 17.786], [2.218, 3.127, 16.107], [10.023, -0.001, 23.751], [8.272, 4.097, 24.177], [4.77, 4.096, 24.184], [4.572, 5.728, 19.544], [8.274, 1.291, 24.126], [1.275, 9.351, 24.174], [8.129, 0.42, 16.482], [2.152, 5.458, 17.644], [1.048, 7.719, 20.544], [10.022, 9.026, 22.361], [8.271, 9.348, 24.177], [4.772, 6.539, 24.127], [3.024, 5.246, 23.753], [10.02, 1.249, 22.166], [3.025, -0.004, 23.753], [1.27, 6.54, 24.12], [8.007, 1.064, 19.885], [1.268, 1.292, 24.123], [10.21, 1.019, 19.879], [10.285, 6.268, 20.054], [8.012, 8.124, 20.52], [6.523, -0.003, 23.753], [3.025, 3.777, 22.362], [8.271, 2.661, 22.651], [1.44, 2.532, 20.591], [6.519, 3.778, 22.363], [3.024, 1.25, 22.171], [4.773, 9.347, 24.18], [0.706, 6.414, 16.45], [6.517, 6.5, 22.171], [9.894, 9.991, 18.647], [6.52, 9.028, 22.361], [3.541, 8.384, 18.893], [10.022, 6.499, 22.166], [8.271, 7.912, 22.65], [6.521, 5.246, 23.755], [3.195, 4.455, 20.247], [1.434, 0.047, 20.251], [8.141, 5.098, 17.68], [5.394, 8.193, 20.526], [4.57, 9.827, 17.934], [1.275, 4.098, 24.176], [3.024, 6.5, 22.169], [4.776, 1.29, 24.129], [4.773, 8.263, 16.596], [8.274, 6.538, 24.121], [7.254, 1.366, 17.874], [6.532, 6.678, 19.988], [10.024, 3.775, 22.362], [4.772, 7.91, 22.652], [1.274, 2.661, 22.649], [10.024, 5.246, 23.75], [8.339, 5.364, 19.732], [3.673, 6.801, 17.69], [6.686, 9.766, 18.445], [4.772, 2.659, 22.653], [6.521, 1.252, 22.169], [8.495, 8.751, 17.518], [3.015, 5.568, 12.663], [4.438, 2.872, 20.635], [5.803, 6.769, 15.318], [7.99, 5.929, 15.761], [7.443, 8.387, 15.316], [1.419, 9.019, 13.656], [6.78, 0.184, 14.495], [7.198, 3.374, 17.537], [2.883, 0.36, 18.1], [9.916, 9.857, 11.2], [1.378, 8.956, 18.749], [4.386, 3.249, 16.589], [5.422, 1.187, 17.032], [1.522, 1.471, 13.424], [2.278, 4.003, 13.863], [2.06, 7.827, 16.779], [9.671, 2.4, 14.935]]}, "notes_on_the_results": {"known_limit": "Where our DFT code holds a lanthanide's 4f shell in the core, it uses pslibrary's PAW files with an added f projector. That projector was set by agreement with VASP, so a repeat in VASP isn't wholly independent. "}, "run_times": ["melt and quench of 2 cells with the learned potential PET-MAD, 64 runs (162 atoms): 1,912 to 5,877 s each on 4 vCPUs (AMD EPYC, Intel Xeon).", "r²SCAN relaxation in our DFT code, 126 runs (162 atoms): 134 to 1,678 s each on 16 vCPUs (AMD EPYC, Intel Xeon).", "HSE06 single point in our DFT code, 4 runs (162 atoms): 499 to 772 s each on 16 vCPUs (AMD EPYC)."]}